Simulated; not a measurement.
{"what": "Modifying a surface, as before an etch: N replaced by 3 F, on bare NbN(100)", "coverage": "6 exchanges in the cell, which is 7.7 per nm², or 3/4 for each (1×1) cell of the unreconstructed face", "series": "The coverage changes, through 1, 2, 4, 6 and 8 in the cell.", "method": "Plane-wave PAW DFT in our DFT code, with a smooth cutoff centred on 570 eV, a shifted 4×4 mesh, a dipole correction, and Gaussian smearing of 0.2 eV, extrapolated to zero. Slabs and gases were relaxed in r²SCAN+rVV10. RPBE and rev-vdW-DF2 are single points on the r²SCAN+rVV10 structures and lattice, and of those only rev-vdW-DF2 has dispersion. The cell keeps the untreated lattice, so a modified layer can be strained. Energies have no zero-point, thermal or spin–orbit terms, and none is a barrier. Each slab's energy had a search for lower electronic states, spin-polarised ones included. Each gas is the lowest of a few shapes, in each functional's own lowest spin, which needn't be the measured ground state.", "starting_surface": "Nb₃₂N₃₂, over 77.5 Å². The slab was cut from the bulk crystal, with 4 atomic layers. The lowest 2 are held at the bulk's places.", "search": "Basin hopping with short anneals, on the learned potentials PET-MAD-XS and PET-MAD-S (1.6), which have no spin, tried 19,775 structures, with the added atoms on the surface, in its bonds and beneath it. From the lowest, 400 more were tried on another learned potential. The lowest structures on like materials and at a neighbouring coverage (after a further search) were also tried here, first on a learned potential. The surface's own atoms could move, but none was added or lost beyond the exchange, which fixes only the net composition. A structure didn't count if a molecule had come off, if two like added atoms had bonded, if one lay among the held atoms, or if it stood over 6 Å above the starting top. DFT calculated 21 of them and relaxed 5, with PET-MAD-S choosing the optimiser's steps. DFT ranked them without spin, apart from the few that had a search for lower states, and then tried 19 of the others again with spin. The lowest in this cell needn't be the real surface's form, nor one that it can reach.", "known_errors": "This surface's values haven't been checked against measurements. On elemental metals, r²SCAN+rVV10 overbound 14 measured adatoms by a mean 12% of their bonds (0.41 eV), and RPBE erred by 5%. Against nine measured enthalpies of reactions among main-group gases, the bare electronic energies were off by a mean 2% (0.16 eV) in r²SCAN+rVV10, 8% in RPBE, 5% in rev-vdW-DF2 and 2% in HSE06. Against four of tungsten's fluorides, which also lack spin–orbit coupling, r²SCAN+rVV10 overbound by a mean 7% (0.9 eV). Removal energies haven't been checked against measurements, and aren't etch rates. They can jump by several eV between coverages, with how well the hole heals. Of about 1,600 whose remaining atoms another calculation also reached, a fifth were over 10% lower with the rest in its lowest known form. RPBE's removal energies can be far below the others'. In one test each on Si, TiN and HfO₂, relaxing the slabs in RPBE at its own volume raised them by 1, 5 and 19% (up to 0.65 eV), which closed under a fifth of that difference. A second search, twice as hard and from another seed, ended over 0.05 eV a cell above or below the first in 3 of 78 plain overlayers, and in 33 of 76 rebuilt layers. Those 33 differed by a median 3% of the mean reaction energy (0.04 eV), and four by over 10%. On the same structures and one k-point, VASP differed from our DFT code by a mean 0.7% in both 173 reaction energies (0.01 eV) and 100 removal energies (0.03 eV). Lower structures can still have been missed. A rebuilt layer's shift of levels depends on the structure that its search ended in, which all the methods share. In 76 such layers a second search moved it by a mean 22% (0.24 eV) in r²SCAN+rVV10, and by up to 2 eV, with a change of sign. It moved 78 plain overlayers' shifts by a mean 4%, and seven of those by 0.05 to 0.5 eV.", "doubts": ["Some of these results are doubtful; see the notes after them."], "lowest_structure_in_r²SCAN+rVV10": "Back bonds broken in the cell, besides those of the atoms that were exchanged: 10. Added atoms that lie beneath a neighbour: 8. Atoms other than H, N, O, S and halogens that lie over 1.2 Å from the starting places that they best match: 8 Nb (up to 4.1 Å; 8 lifted by over 1.5 Å, and at most 4.1). With so many moved, another matching of the atoms could give far fewer broken and new bonds. The added atoms have parted a group of 26 of its own atoms from the rest, so which atom came from where is unsure.", "reaction_energies_eV (negative is downhill)": [{"reaction": "N(surface) + 3 HF(g) → 3 F(surface) + NH₃(g)", "mean_from_the_starting_surface": {"r²SCAN+rVV10": -3.27, "RPBE": -2.53, "rev-vdW-DF2": -2.56}, "methods_on_its_sign": "they agree", "mean_from_4_to_6_in_the_cell": {"r²SCAN+rVV10": -3.33, "RPBE": -2.61, "rev-vdW-DF2": -2.42}}, {"reaction": "N(surface) + 3/2 F₂(g) → 3 F(surface) + 1/2 N₂(g)", "mean_from_the_starting_surface": {"r²SCAN+rVV10": -10.71, "RPBE": -9.82, "rev-vdW-DF2": -9.85}, "methods_on_its_sign": "they agree"}], "taking_off_an_atom": {"about": "The energy to take one atom of the surface into the gas, alone or with ligands from within 5 Å. PET-MAD-S ranked up to 12 unlike atoms that have enough within that reach, mostly with only their own and the nearest others, and DFT relaxed what the easiest of those left behind. That had no further search, so each value is an upper bound on its reaction's energy in this cell. A lone atom was taken from a modified site. Bonds and moves are net changes, since a like atom can drop into the hole. Only these products were tried.", "from_this_surface": [{"leaves_as": "Nb(g)", "its_unpaired_electrons_in_r²SCAN+rVV10": 5, "energy_eV": {"r²SCAN+rVV10": 9.37, "RPBE": 8.78, "rev-vdW-DF2": 9.93}, "methods_on_the_sign": "they agree", "bonds_cut": {"Nb–N": 3, "Nb–F": 2}, "net_bonds_gained_by_the_rest": {"Nb–F": 2}, "atoms_tried": 7, "largest_move_of_the_rest_Å": 1.77, "doubts": ["Some of these results are doubtful; see the notes after them."], "notes_on_the_results": {"doubts": ["It's magnetic in r²SCAN+rVV10 (1.4 μB over all atoms) but hardly or not at all in RPBE, so that may be r²SCAN's known excess of magnetism.", "In r²SCAN+rVV10 the program warned of: unconfirmed state.", "In RPBE the program warned of: unconfirmed state.", "In rev-vdW-DF2 the program warned of: unconfirmed state."]}}, {"leaves_as": "NbF₅(g)", "its_unpaired_electrons_in_r²SCAN+rVV10": 0, "energy_eV": {"r²SCAN+rVV10": 5.77, "RPBE": 2.61, "rev-vdW-DF2": 4.99}, "methods_on_the_sign": "they agree", "bonds_cut": {"Nb–N": 2, "Nb–F": 7}, "its_ligands": "It had 3 of its 5 ligands, and took 2 from other atoms.", "atoms_tried": 8, "largest_move_of_the_rest_Å": 0.68}, {"leaves_as": "NF₃(g)", "its_unpaired_electrons_in_r²SCAN+rVV10": 0, "energy_eV": {"r²SCAN+rVV10": 14.78, "RPBE": 11.9, "rev-vdW-DF2": 13.72}, "methods_on_the_sign": "they agree", "bonds_cut": {"Nb–N": 5, "Nb–F": 6}, "its_ligands": "It had none of its 3 ligands, and took 3 from other atoms.", "atoms_tried": 5, "largest_move_of_the_rest_Å": 1.41}], "from_the_starting_surface": [{"leaves_as": "Nb(g)", "its_unpaired_electrons_in_r²SCAN+rVV10": 5, "energy_eV": {"r²SCAN+rVV10": 8.64, "RPBE": 7.92, "rev-vdW-DF2": 9.38}, "methods_on_the_sign": "they agree", "bonds_cut": {"Nb–N": 5}, "atoms_tried": 1, "largest_move_of_the_rest_Å": 0.2}]}, "the_modified_layer": {"about": "All in r²SCAN+rVV10, as means over each group. For the surface's own atoms, two numbers are the values before and after the modification. Bonds are judged by distance. A back bond joins two of the starting surface's atoms, other than H and terminal groups, and counts as broken once it's 25% longer or another atom has gone into it. ICOHP (more negative for a stronger covalent bond, and not a bond energy) and the bond order ICOBI come from our DFT code's own, still provisional projection, and compare only between bonds of the same elements. Bader's charges are left out where their basins are in doubt. Löwdin's depend on the projection, and show only trends.", "added_atoms": [{"atoms": "10 F, bonded to 2 Nb", "height_over_those_Å": 1.4, "Bader_charge_e": -0.7, "Löwdin_charge_e": -0.44, "F–Nb": {"length_Å": 2.095, "range_Å": [2.0, 2.22], "ICOHP_eV": -3.35, "ICOBI": 0.38}}, {"atoms": "8 F, bonded to 2 Nb, with at least one of those over 0.6 Å above it", "height_over_those_Å": -0.04, "Bader_charge_e": -0.76, "Löwdin_charge_e": -0.49, "F–Nb": {"length_Å": 2.097, "range_Å": [2.04, 2.19], "ICOHP_eV": -3.38, "ICOBI": 0.34}}], "lowest_and_highest_added_atom_over_the_starting_top_Å": [-2.52, 3.22], "mean_distance_to_the_nearest_like_added_atom_Å": {"F": 2.77}, "the_surface's_atoms": [{"atoms": "16 Nb, bonded to 1 F of the added atoms", "rise_Å": -0.03, "Bader_charge_e": [1.84, 1.93], "change_of_Löwdin_charge_e": 0.15, "back_bonds_an_atom": {"before": 5.5, "kept": 4.6, "broken": 0.1, "lost_in_the_exchange": 0.8}, "kept_back_bonds": {"to": "N", "length_Å": [2.207, 2.197], "ICOHP_eV": [-3.52, -3.66], "ICOBI": [0.493, 0.525]}}, {"atoms": "4 lifted Nb, bonded to 2 F of the added atoms", "rise_Å": 3.99, "Bader_charge_e": [1.6, 1.54], "change_of_Löwdin_charge_e": 0.22, "back_bonds_an_atom": {"before": 6.0, "kept": 2.5, "broken": 1.0, "lost_in_the_exchange": 2.5}, "kept_back_bonds": {"to": "N", "length_Å": [2.248, 2.175], "ICOHP_eV": [-2.99, -3.63], "ICOBI": [0.407, 0.547]}}, {"atoms": "4 lifted Nb, bonded to 3 F of the added atoms", "rise_Å": 4.04, "Bader_charge_e": [1.6, 1.49], "change_of_Löwdin_charge_e": 0.19, "size_of_the_Hirshfeld_moment_μB": [0, 0.11], "back_bonds_an_atom": {"before": 6.0, "kept": 1.5, "broken": 1.0, "lost_in_the_exchange": 3.5}, "kept_back_bonds": {"to": "N", "length_Å": [2.269, 2.166], "ICOHP_eV": [-2.95, -3.67], "ICOBI": [0.415, 0.563]}}], "broken_back_bonds_in_the_cell": 10, "the_cell's_net_and_summed_absolute_moments_μB": {"after": [0.0, 0.7]}}, "levels_eV": {"work_function_before_and_after": {"r²SCAN+rVV10": [3.18, 5.91], "RPBE": [3.0, 5.61], "rev-vdW-DF2": [3.56, 6.0]}, "its_change": {"r²SCAN+rVV10": 2.73, "RPBE": 2.61, "rev-vdW-DF2": 2.44}}, "other_structures": {"others_that_r²SCAN+rVV10_relaxed_to_within_0.01_to_0.2_eV_a_cell": 1, "some_with_other_sites_or_bonds (which needn't be the next lowest)": [{"r²SCAN+rVV10_energy_above_this_one_eV_a_cell": 1.86, "added_atoms": "10 F bonded to 1 Nb; 4 F bonded to 2 Nb, with at least one of those over 0.6 Å above it; 4 F bonded to 4 Nb. Broken bonds of the surface's own: 6."}]}, "structure": {"about": "Relaxed in r²SCAN+rVV10, in Cartesian Å, and without its 16 deepest atoms.", "cell": [[8.805, 0.0, 0.0], [0.0, 8.805, 0.0], [0.0, 0.0, 26.0]], "added": ["F 3.39 7.30 11.98", "F 7.61 3.71 11.98", "F 3.15 1.25 11.96", "F 7.86 0.95 11.96", "F 1.10 5.50 11.91", "F 5.50 5.50 11.83", "F 0.99 8.07 11.82", "F 1.21 2.94 11.82", "F 7.36 7.32 11.80", "F 3.64 3.69 11.80", "F 2.19 2.20 6.27", "F 0.01 0.00 6.27", "F 0.01 4.40 6.26", "F 2.19 6.61 6.26", "F 4.38 4.39 6.25", "F 6.63 6.62 6.25", "F 4.45 0.05 6.24", "F 6.56 2.15 6.24"], "others": ["Nb 2.40 8.68 10.54", "Nb 8.61 2.33 10.54", "Nb 6.76 8.79 10.49", "Nb 4.24 2.22 10.49", "Nb 2.09 4.36 10.47", "Nb 0.11 6.65 10.47", "Nb 4.50 6.63 10.42", "Nb 6.51 4.38 10.42", "N 4.60 8.80 10.28", "N 6.41 2.21 10.28", "Nb 0.08 0.01 8.46", "Nb 2.12 2.19 8.46", "Nb 4.33 4.45 8.41", "Nb 6.67 6.55 8.41", "Nb 8.78 4.41 8.41", "Nb 2.23 6.59 8.41", "N 8.75 2.21 8.38", "N 2.25 8.80 8.38", "N 6.65 0.01 8.37", "N 4.36 2.19 8.37", "N 2.16 4.39 8.37", "N 0.04 6.61 8.37", "Nb 4.38 8.74 8.29", "Nb 6.63 2.26 8.29", "N 4.45 6.62 8.28", "N 6.56 4.39 8.28", "Nb 4.40 4.40 4.20", "Nb 6.60 6.60 4.20", "Nb 4.40 0.00 4.20", "Nb 6.60 2.20 4.20", "Nb 0.00 4.40 4.20", "Nb 2.20 6.60 4.20", "Nb 0.00 0.00 4.20", "Nb 2.20 2.20 4.20", "N 6.60 4.40 4.20", "N 0.00 6.60 4.20", "N 6.60 0.00 4.20", "N 0.00 2.20 4.20", "N 2.20 4.40 4.20", "N 4.40 6.60 4.20", "N 2.20 0.00 4.20", "N 4.40 2.20 4.20"]}, "notes_on_the_results": {"doubts": ["It's magnetic in r²SCAN+rVV10 (0.7 μB over all atoms) but hardly or not at all in RPBE, so that may be r²SCAN's known excess of magnetism.", "An added atom is bonded to a held one, so the slab is thin for this layer.", "In r²SCAN+rVV10 the work function of the slab's held back has moved by -0.47 eV (14%), so the slab is thin for this layer."]}, "run_times": ["r²SCAN+rVV10 relaxation of the starting surface in our DFT code, with other functionals' single points (64 atoms): 2,398 s on 16 vCPUs (Intel Xeon).", "r²SCAN+rVV10 relaxations of a gas in our DFT code, with other functionals' single points, 7 runs (1 to 6 atoms): 56 to 1,851 s each on 8 vCPUs (AMD EPYC, AMD EPYC 9755).", "relaxations with the treatment undone, on the learned potential PET-MAD-S (1.6): 49 s on 32 vCPUs (AMD EPYC 9755).", "r²SCAN+rVV10 relaxations of the surfaces that products leave behind, in our DFT code, with other functionals' single points, 2 runs (63 to 75 atoms): 1,122 to 6,248 s each on 32 vCPUs (Intel Xeon 6975P-C).", "basin hopping on the learned potentials PET-MAD-XS and PET-MAD-S (1.6), 3 runs (76 atoms): 2,353 to 2,830 s each on 16 vCPUs (AMD EPYC, Intel Xeon).", "random changes to structures, with no calculation, 2 runs: 7 s each on 4 vCPUs (AMD EPYC).", "relaxations with a learned potential, and not DFT, 4 runs (76 atoms): 1 to 19 s each on one shared H100.", "r²SCAN+rVV10 relaxations of a coverage's candidates in our DFT code, with other functionals' single points, 3 runs (76 atoms): 1,614 to 7,019 s each on 32 vCPUs (AMD EPYC 9755, Intel Xeon 6975P-C)."]}